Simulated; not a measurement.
{"formula": "Co5Ir", "space_group": "Amm2", "property": "Bader charges", "method": {"name": "r²SCAN, with Bader's analysis of the density", "program": "our DFT code", "known_error": "In our tests on over 100 crystals, our DFT code's and VASP's mean charges of an element differed by 0.01 e in the median, and by about 0.3 e at most, in perchlorates, where our DFT code's match a calculation with all the electrons."}, "notes": ["Sites are numbered by element in the order of the structure's list, and are given only where an element's atoms differ by 0.05 e or more.", "A Bader charge is not an oxidation state: in a salt it's usually smaller, and in an alloy it also counts how the atoms share the space.", "Our own script averages the atoms' charges, and gives any maximum of the density on a bond between two like atoms of a non-metal or metalloid to those atoms.", "Electrons between the atoms, as in an electride, count as an atom's unless the density has a maximum there.", "The values leave out spin–orbit coupling.", "The remaining notes are on the crystal's structure and ground state.", "r²SCAN puts the magnetic metals Cr, Fe and Co too low in energy beside many of their compounds, so one that has been made can seem unstable, most of all where that element is among its competing phases.", "r²SCAN can give a metal moments that are too large, or that the real one lacks, and can choose the wrong order."], "caution": "The crystal's structure or ground state is in some doubt; see the notes after the results.", "values": {"mean_charges_e": {"Co": 0.13, "Ir": -0.65}, "charges_of_unlike_sites_e": {"Co1": 0.17, "Co2": 0.23, "Co3": 0.04, "Co4": 0.12, "Co5": 0.09}, "mean_basin_volumes_Å3": {"Co": 10.5, "Ir": 15.9}}, "structure": {"cell": {"a": 4.085, "b": 2.585, "c": 12.999}, "sites": [["Co", "2a", 0, 0, 0], ["Co", "2a", 0, 0, 0.3243], ["Co", "2a", 0, 0, 0.6624], ["Co", "2b", 0.5, 0, 0.2073], ["Co", "2b", 0.5, 0, 0.5503], ["Ir", "2b", 0.5, 0, 0.8796]], "relaxed_in": "r²SCAN", "starting_structure": "a calculated one from the Alexandria database"}, "ground_state": {"method": "r²SCAN", "program": "our DFT code", "energy_above_hull_meV_per_atom": 37, "magnetic_order": "ferromagnetic"}, "notes_on_the_results": {"notes": ["The remaining notes are on the crystal's structure and ground state.", "Another structure of this formula, one from Alexandria in space group P-62m, lies 19 meV per atom below the crystal."]}, "run_times": {"this_property": ["Our DFT code, r²SCAN single point with Bader charges (6 atoms, 1,260 k-points, spin-polarised): 2.2 min on 4 vCPUs (AMD EPYC)."]}}